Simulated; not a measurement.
{"formula": "K3TlTh2S6", "space_group": "C2/m", "property": "Bader charges", "method": {"name": "r²SCAN+rVV10, with Bader's analysis of the density", "program": "our DFT code", "known_error": "In our tests on over 100 crystals, our DFT code's and VASP's mean charges of an element differed by 0.01 e in the median, and by about 0.3 e at most, in perchlorates, where our DFT code's match a calculation with all the electrons."}, "notes": ["Sites are numbered by element in the order of the structure's list, and are given only where an element's atoms differ by 0.05 e or more.", "A Bader charge is not an oxidation state: in a salt it's usually smaller, and in an alloy it also counts how the atoms share the space.", "Our own script averages the atoms' charges, and gives any maximum of the density on a bond between two like atoms of a non-metal or metalloid to those atoms.", "The values leave out spin–orbit coupling.", "The remaining notes are on the crystal's structure and ground state.", "The gap in r²SCAN+rVV10 is typically 20 to 30% too narrow, by our tests."], "structure": {"cell": {"a": 18.837, "b": 4.23, "c": 8.894, "beta": 103.03}, "sites": [["K", "2a", 0, 0, 0], ["K", "4i", 0.3482, 0, 0.6636], ["Tl", "2c", 0, 0, 0.5], ["Th", "4i", 0.3344, 0, 0.1702], ["S", "4i", 0.1761, 0, 0.63], ["S", "4i", 0.1769, 0, 0.0549], ["S", "4i", 0.4772, 0, 0.234]], "relaxed_in": "r²SCAN+rVV10", "starting_structure": "a calculated one from the Alexandria database"}, "values": {"mean_charges_e": {"K": 0.81, "Tl": 0.54, "Th": 2.35, "S": -1.28}, "charges_of_unlike_sites_e": {"S1": -1.29, "S2": -1.33, "S3": -1.22}, "mean_basin_volumes_Å3": {"K": 21.7, "Tl": 30.8, "Th": 21.5, "S": 34.4}}, "ground_state": {"method": "r²SCAN+rVV10", "program": "our DFT code", "energy_above_hull_meV_per_atom": 45, "magnetic_order": "none"}, "run_times": {"this_property": ["Our DFT code, r²SCAN+rVV10 single point with Bader charges (12 atoms, 135 k-points): 13 s on 16 vCPUs (Intel Xeon)."]}}